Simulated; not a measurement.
{"material": "amorphous SiO₂/largely crystalline HfO₂ with an oxide layer of 75% P and 25% Ga", "family": "dipole layers between amorphous silica and largely crystalline hafnia", "design": {"dopant": "P", "codopant": "Ga", "share": 25}, "added_cations_1e14_per_cm2": {"Ga": 1.81, "P": 5.44}, "method": "Learned potentials made this structure. NEP89 quenched the two films, and PET-MAD relaxed them, and then, with every mass set to 25 u, melted the middle of the stack at 5000 K, held it at 3200 K for 4.5 ps, cooled it to 1400 K in 9 ps and then to 100 K, and relaxed it. r²SCAN at 500 eV (PAW, Γ point, dipole correction) then relaxed it for up to 12 steps, towards 0.12 eV/Å. Atoms tagged 0 stayed where the potentials put them, and those tagged 2 moved as one body. The undoped stacks' and crystalline oxides' values were calculated beforehand in the DFT code, with the same PAW files. A threshold shift is the vacuum step of a blank, which is the same stack with a layer of HfO₂, less this stack's. In trials with P alone, no chain of bonds joined the silica to the hafnia in 3 of 16 cells. The shift of such a cell is that of two separate faces with the oxide between them, and not of a bonded gate stack.", "check_against_measurements": "This method missed its check: for six elements, differences between mean shifts were 0.32 V off, where 0.25 was allowed and predicting no change gives 0.44. That supports a large change's direction, and not its size. The other quantities are unchecked. No measured shift was compared for Ga. No measured shift was compared for P.", "limits": "There is no silicon channel, gate metal or fixed charge, and the layer was put at the interface by hand. The potentials have no explicit long-range electrostatics. PET-MAD's energies favour large dipoles more than r²SCAN's do, so it probably exaggerates differences between layers. The slab's free faces can set its gap. The melt's height is fixed by an assumed volume for each oxide, which the added thickness mostly repeats.", "note": "This is one small glass. Its step scatters from glass to glass by 0.6 to 1.2 V, depending on the layer, so only the mean of many is a prediction. A state's shares are as the DFT code divides it among the atoms, and another division would give other shares.", "zero_of_the_shifts": "The blank only adds HfO₂ to HfO₂, which should shift nothing, yet its vacuum step lies 0.26 ± 0.05 V from that of the stack with no layer, for an unknown cause. So the zero of these shifts is unsure by about that much, and those from the blank were mostly more negative than the measured ones.", "threshold_shift_of_all_cells_V": {"mean": -0.287, "standard_error": 0.1, "cells": 124, "mean_from_the_stack_with_no_layer": -0.021}, "r2SCAN": {"vacuum_step_hafnia_less_silica_eV": -2.297, "slab_gap_eV": 3.927, "highest_filled_state_shares": {"O": 0.96, "Si": 0.03, "Hf": 0.0, "P": 0.0, "Ga": 0.01}, "lowest_empty_state_shares": {"O": 0.37, "Si": 0.0, "Hf": 0.62, "P": 0.01, "Ga": 0.0}, "threshold_shift_V": 0.298, "largest_force_left_eV_per_angstrom": 0.47, "dopants": {"Ga": {"effective_coordination_number": 4.16, "oxygen_bond_angstrom": 1.847, "share_of_its_oxygens_on_Si": 0.22, "share_of_its_oxygens_on_Hf": 0.22}, "P": {"effective_coordination_number": 3.9, "oxygen_bond_angstrom": 1.54, "share_of_its_oxygens_on_Si": 0.17, "share_of_its_oxygens_on_Hf": 0.52}}, "Si_O_Si_bridges": 45, "oxygens_on_one_Si": 6, "O_O_bonds": 0}, "HSE06_on_that_structure": {"vacuum_step_hafnia_less_silica_eV": -2.432, "slab_gap_eV": 5.093}, "structure_from_the_learned_potentials": {"cell_angstrom": [10.5, 10.5, 30.0], "elements": "O O O O Si O O Si O O O Si O O Si O O Si O O O O O O O O O O Si O Si O Si O O Si O Si O O O O Si O Si O O Si O O Si Si Si O O Si O O O O O Si Si O Si Si O Si Si Si O O O O O O O O O O O Hf Hf O Hf Hf O O O O O O O O O O O O O Hf O Hf O Hf O O O Hf O O O O Hf O O O O O Hf O Hf O Hf Hf Hf Hf Hf Hf Hf Hf O O O Hf Hf O O Hf O O O Hf O Hf O O O O O P O O O O O O P O O O O O P Ga P O P Ga P O", "tags": "10111101010011110011001101001001100010001001010101010111000000010100100111211111222121211122212122222212121112221111221211211111212212222222111211111111111111111111111111", "positions_angstrom": [[1.286, 2.141, 9.719], [8.316, 8.392, 5.513], [6.217, 1.275, 12.863], [2.383, 0.92, 11.751], [1.851, 2.37, 11.228], [9.15, 4.332, 12.806], [6.318, 6.711, 5.334], [4.461, 3.558, 10.415], [1.421, 1.264, 5.588], [6.661, 0.501, 10.403], [6.534, 1.057, 6.013], [5.37, 5.598, 6.026], [4.302, 9.859, 10.296], [4.308, 4.858, 9.448], [9.546, 9.292, 12.957], [0.55, 2.865, 12.047], [9.181, 1.003, 5.654], [1.27, 0.757, 8.885], [8.2, 10.07, 12.528], [8.509, 1.978, 11.704], [0.269, 9.429, 5.789], [5.67, 9.144, 5.821], [9.574, 7.89, 12.148], [3.458, 7.425, 9.323], [2.613, 5.385, 7.629], [7.237, 6.959, 11.809], [7.86, 4.992, 8.191], [8.038, 2.604, 7.371], [5.911, 7.283, 12.638], [3.978, 0.631, 5.789], [2.709, 4.539, 6.245], [9.163, 6.27, 10.05], [3.746, 8.378, 10.632], [3.137, 3.019, 6.542], [5.168, 0.045, 8.086], [8.206, 8.943, 8.413], [1.082, 10.042, 9.912], [0.126, 0.5, 6.172], [1.202, 4.577, 5.653], [2.591, 0.856, 7.958], [3.048, 3.437, 11.246], [9.595, 8.329, 7.835], [6.825, 8.054, 6.096], [4.773, 7.597, 11.578], [2.78, 1.459, 6.457], [4.638, 2.071, 9.694], [8.992, 4.563, 5.851], [8.548, 7.424, 10.976], [10.44, 6.802, 5.861], [5.708, 3.799, 11.387], [10.389, 5.257, 6.334], [1.589, 10.028, 11.484], [3.793, 6.082, 8.47], [0.375, 10.078, 12.533], [9.432, 3.772, 10.123], [7.374, 0.814, 11.856], [3.939, 5.173, 5.357], [8.042, 10.459, 7.848], [7.034, 8.044, 7.725], [0.086, 0.824, 7.784], [4.993, 6.322, 7.427], [9.786, 8.22, 6.219], [7.77, 4.099, 6.841], [8.196, 8.7, 10.005], [9.235, 4.966, 9.06], [5.207, 0.542, 9.636], [6.305, 4.276, 6.182], [5.329, 0.082, 6.464], [9.529, 3.214, 11.642], [7.97, 1.132, 6.736], [10.423, 5.112, 7.968], [2.426, 8.652, 11.535], [4.598, 3.444, 21.005], [1.353, 3.333, 19.783], [5.691, 7.009, 24.611], [5.04, 5.663, 18.943], [9.2, 9.216, 19.113], [2.044, 5.981, 20.225], [9.763, 0.009, 21.14], [3.483, 6.817, 17.276], [8.454, 1.758, 22.849], [1.734, 8.754, 24.238], [4.32, 0.006, 23.138], [5.276, 5.178, 15.805], [9.568, 3.508, 23.138], [0.382, 4.95, 20.338], [5.732, 5.252, 22.655], [4.448, 3.714, 13.959], [9.624, 9.121, 14.618], [7.16, 6.786, 20.541], [8.133, 7.004, 24.664], [2.881, 0.005, 24.662], [3.205, 5.256, 22.85], [3.004, 10.157, 17.199], [0.44, 7.007, 24.61], [9.89, 7.182, 20.792], [5.691, 3.505, 24.613], [0.484, 8.754, 22.653], [2.882, 3.505, 24.666], [1.733, 5.255, 24.238], [8.133, 0.005, 24.662], [6.986, 8.754, 24.239], [7.64, 6.016, 17.553], [1.734, 1.753, 24.238], [4.533, 7.17, 20.986], [0.482, 5.256, 22.651], [0.961, 5.483, 16.415], [5.867, 8.635, 20.51], [9.783, 5.556, 18.718], [3.204, 1.757, 22.849], [8.456, 8.755, 22.849], [8.453, 5.256, 22.848], [9.581, 5.468, 16.562], [0.447, 9.789, 16.728], [1.991, 8.615, 19.395], [1.758, 0.24, 20.803], [8.132, 3.507, 24.665], [5.732, 1.747, 22.656], [8.493, 7.169, 19.092], [0.481, 1.746, 22.654], [5.732, 1.83, 20.472], [4.501, 8.896, 18.963], [6.984, 1.754, 24.24], [0.412, 8.998, 20.619], [5.718, 9.969, 17.495], [5.727, 6.453, 17.228], [0.33, 1.786, 20.426], [3.296, 7.018, 19.276], [4.319, 3.506, 23.142], [5.982, 4.98, 20.572], [2.882, 7.005, 24.663], [5.732, 8.753, 22.655], [4.626, 10.445, 21.003], [9.57, 0.006, 23.136], [6.985, 5.255, 24.24], [3.204, 8.755, 22.848], [0.441, 3.507, 24.607], [4.32, 7.007, 23.139], [5.692, 0.006, 24.611], [0.441, 0.006, 24.61], [6.94, 3.359, 20.057], [3.098, 10.429, 19.345], [9.707, 3.43, 21.094], [9.57, 7.006, 23.136], [5.572, 10.387, 15.485], [6.161, 8.508, 13.737], [3.77, 8.784, 14.479], [4.933, 1.028, 18.704], [1.257, 7.959, 15.21], [1.665, 0.425, 16.921], [5.477, 5.961, 13.484], [3.197, 5.802, 14.504], [1.393, 0.862, 18.415], [5.628, 8.186, 16.173], [7.218, 0.031, 20.13], [1.583, 1.405, 15.853], [4.553, 5.14, 14.439], [7.609, 0.12, 17.684], [8.513, 5.868, 14.722], [6.732, 8.285, 18.555], [9.678, 7.658, 16.665], [9.338, 3.752, 15.388], [8.366, 0.083, 19.033], [2.291, 6.568, 15.901], [0.021, 8.603, 15.792], [9.24, 1.31, 19.096], [5.162, 9.02, 14.861], [5.885, 3.026, 13.016], [8.518, 4.401, 14.247], [7.161, 3.74, 14.146]]}, "structure_after_r2SCAN": {"cell_angstrom": [10.5, 10.5, 30.0], "elements": "O O O O Si O O Si O O O Si O O Si O O Si O O O O O O O O O O Si O Si O Si O O Si O Si O O O O Si O Si O O Si O O Si Si Si O O Si O O O O O Si Si O Si Si O Si Si Si O O O O O O O O O O O Hf Hf O Hf Hf O O O O O O O O O O O O O Hf O Hf O Hf O O O Hf O O O O Hf O O O O O Hf O Hf O Hf Hf Hf Hf Hf Hf Hf Hf O O O Hf Hf O O Hf O O O Hf O Hf O O O O O P O O O O O O P O O O O O P Ga P O P Ga P O", "tags": "10111101010011110011001101001001100010001001010101010111000000010100100111211111222121211122212122222212121112221111221211211111212212222222111211111111111111111111111111", "positions_angstrom": [[1.276, 2.124, 9.738], [8.316, 8.392, 5.513], [6.194, 1.244, 12.856], [2.316, 0.904, 11.792], [1.816, 2.36, 11.251], [9.047, 4.331, 12.704], [6.318, 6.711, 5.334], [4.415, 3.554, 10.392], [1.421, 1.264, 5.588], [6.582, 0.527, 10.36], [6.534, 1.057, 6.013], [5.37, 5.598, 6.026], [4.203, 9.893, 10.256], [4.28, 4.892, 9.485], [9.426, 9.283, 12.862], [0.501, 2.861, 12.05], [9.181, 1.003, 5.654], [1.27, 0.757, 8.885], [8.093, 10.025, 12.388], [8.473, 1.951, 11.658], [0.269, 9.429, 5.789], [5.67, 9.144, 5.821], [9.473, 7.834, 12.155], [3.346, 7.467, 9.207], [2.613, 5.385, 7.629], [7.156, 6.85, 11.739], [7.86, 4.992, 8.191], [8.038, 2.604, 7.371], [5.76, 7.145, 12.446], [3.978, 0.631, 5.789], [2.709, 4.539, 6.245], [9.165, 6.251, 10.056], [3.658, 8.395, 10.519], [3.137, 3.019, 6.542], [5.168, 0.045, 8.086], [8.206, 8.943, 8.413], [1.079, 10.028, 9.895], [0.126, 0.5, 6.172], [1.202, 4.577, 5.653], [2.591, 0.856, 7.958], [3.017, 3.426, 11.248], [9.595, 8.329, 7.835], [6.825, 8.054, 6.096], [4.729, 7.516, 11.316], [2.78, 1.459, 6.457], [4.554, 2.086, 9.641], [8.992, 4.563, 5.851], [8.481, 7.377, 10.954], [10.44, 6.802, 5.861], [5.703, 3.747, 11.322], [10.389, 5.257, 6.334], [1.541, 10.011, 11.476], [3.793, 6.082, 8.47], [0.283, 10.031, 12.474], [9.426, 3.738, 10.079], [7.31, 0.815, 11.795], [3.939, 5.173, 5.357], [8.042, 10.459, 7.848], [7.034, 8.044, 7.725], [0.086, 0.824, 7.784], [4.993, 6.322, 7.427], [9.786, 8.22, 6.219], [7.77, 4.099, 6.841], [8.158, 8.668, 10.0], [9.235, 4.966, 9.06], [5.132, 0.564, 9.607], [6.305, 4.276, 6.182], [5.329, 0.082, 6.464], [9.489, 3.19, 11.594], [7.97, 1.132, 6.736], [10.423, 5.112, 7.968], [2.406, 8.648, 11.531], [4.157, 3.367, 20.78], [0.928, 3.249, 19.634], [5.228, 6.939, 24.384], [4.64, 5.57, 18.721], [8.762, 9.131, 18.873], [1.666, 5.906, 19.941], [9.292, -0.066, 20.916], [3.285, 6.89, 17.012], [7.99, 1.687, 22.621], [1.27, 8.684, 24.01], [3.856, -0.065, 22.911], [4.997, 5.15, 15.587], [9.104, 3.437, 22.911], [0.013, 4.902, 20.166], [5.268, 5.182, 22.428], [4.321, 3.556, 13.816], [9.349, 9.214, 14.52], [6.747, 6.673, 20.368], [7.669, 6.933, 24.436], [2.418, -0.065, 24.434], [2.741, 5.186, 22.622], [2.823, 10.003, 16.967], [-0.023, 6.937, 24.382], [9.468, 7.112, 20.606], [5.228, 3.435, 24.386], [0.02, 8.683, 22.425], [2.418, 3.435, 24.438], [1.269, 5.185, 24.01], [7.669, -0.066, 24.434], [6.522, 8.684, 24.011], [7.364, 5.967, 17.365], [1.27, 1.683, 24.01], [4.094, 7.097, 20.744], [0.018, 5.186, 22.424], [0.87, 5.706, 16.243], [5.447, 8.548, 20.298], [9.502, 5.532, 18.525], [2.741, 1.686, 22.622], [7.992, 8.684, 22.621], [7.989, 5.186, 22.62], [9.512, 5.526, 16.413], [0.276, 9.778, 16.555], [1.59, 8.562, 19.196], [1.236, 0.206, 20.482], [7.669, 3.436, 24.438], [5.268, 1.677, 22.428], [8.082, 7.077, 18.914], [0.018, 1.676, 22.426], [5.301, 1.765, 20.247], [4.1, 8.847, 18.776], [6.521, 1.683, 24.012], [-0.029, 8.942, 20.382], [5.189, 9.906, 17.245], [5.444, 6.35, 17.048], [-0.183, 1.757, 20.221], [2.91, 6.963, 18.986], [3.855, 3.436, 22.914], [5.542, 4.902, 20.354], [2.418, 6.934, 24.436], [5.269, 8.683, 22.428], [4.156, 10.397, 20.79], [9.106, -0.064, 22.909], [6.521, 5.185, 24.012], [2.741, 8.685, 22.621], [-0.022, 3.437, 24.38], [3.856, 6.937, 22.911], [5.228, -0.064, 24.384], [-0.023, -0.065, 24.382], [6.509, 3.285, 19.848], [2.685, 10.381, 19.132], [9.231, 3.385, 20.863], [9.106, 6.936, 22.909], [4.986, 10.192, 15.197], [5.878, 8.412, 13.526], [3.552, 8.168, 14.429], [4.529, 0.978, 18.497], [0.972, 8.021, 14.895], [1.545, 0.356, 16.581], [5.211, 5.845, 13.252], [2.892, 5.546, 14.247], [1.283, 0.972, 17.995], [5.549, 8.099, 15.991], [6.794, -0.036, 19.901], [1.57, 1.166, 15.383], [4.299, 5.008, 14.218], [7.121, 0.018, 17.451], [8.407, 5.899, 14.577], [6.307, 8.164, 18.407], [9.47, 7.684, 16.494], [9.289, 3.8, 15.264], [7.916, -0.013, 18.772], [2.213, 6.746, 15.49], [-0.212, 8.625, 15.61], [8.842, 1.184, 18.804], [4.887, 8.738, 14.695], [5.851, 2.99, 12.951], [8.432, 4.428, 14.14], [7.077, 3.757, 14.091]]}, "run_times": ["melt and quench of 2 cells with the learned potential PET-MAD, 64 runs (170 atoms): 2,056 to 5,456 s each on 4 vCPUs (AMD EPYC, Intel Xeon).", "r²SCAN relaxation, 127 runs (170 atoms): 117 to 1,226 s each on 16 vCPUs (AMD EPYC, Intel Xeon).", "HSE06 single point, 4 runs (170 atoms): 515 to 1,251 s each on 16 vCPUs (AMD EPYC, Intel Xeon)."]}